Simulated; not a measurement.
{"formula": "CaBe2(PO4)2", "space_group": "P2_1/c", "property": "Bader charges", "method": {"name": "r²SCAN, with Bader's analysis of the density", "program": "our DFT code", "known_error": "In our tests on over 100 crystals, our DFT code's and VASP's mean charges of an element differed by 0.01 e in the median, and by about 0.3 e at most, in perchlorates, where our DFT code's match a calculation with all the electrons."}, "notes": ["A Bader charge is not an oxidation state: in a salt it's usually smaller, and in an alloy it also counts how the atoms share the space.", "Our own script averages the atoms' charges, and gives any maximum of the density on a bond between two like atoms of a non-metal or metalloid to those atoms.", "The remaining notes are on the crystal's structure and ground state.", "The gap in r²SCAN is typically 20 to 30% too narrow, by our tests."], "values": {"mean_charges_e": {"Ca": 1.7, "Be": 1.77, "P": 3.9, "O": -1.63}, "mean_basin_volumes_Å3": {"Ca": 12.4, "Be": 1.3, "P": 2.7, "O": 15.2}}, "structure": {"cell": {"a": 7.798, "b": 8.796, "c": 8.296, "beta": 90.42}, "sites": [["Ca", "4e", 0.244, 0.086, 0.3856], ["Be", "4e", 0.0698, 0.0781, 0.7667], ["Be", "4e", 0.4292, 0.6946, 0.4447], ["P", "4e", 0.0609, 0.6974, 0.4412], ["P", "4e", 0.4395, 0.0822, 0.7619], ["O", "4e", 0.0031, 0.0887, 0.1926], ["O", "4e", 0.0569, 0.637, 0.8779], ["O", "4e", 0.0688, 0.1902, 0.92], ["O", "4e", 0.2392, 0.6541, 0.4987], ["O", "4e", 0.2589, 0.079, 0.6838], ["O", "4e", 0.4359, 0.193, 0.9039], ["O", "4e", 0.4364, 0.633, 0.8717], ["O", "4e", 0.4951, 0.0746, 0.188]], "relaxed_in": "r²SCAN", "starting_structure": "a measured one from the Crystallography Open Database"}, "ground_state": {"method": "r²SCAN", "program": "our DFT code", "energy_above_hull_meV_per_atom": 0, "magnetic_order": "none"}, "run_times": {"this_property": ["Our DFT code, r²SCAN single point with Bader charges (52 atoms, 72 k-points): 52 s on 16 vCPUs (AMD EPYC)."]}}